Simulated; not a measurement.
{"formula": "La3TiP5", "space_group": "P6_3/mcm", "property": "Seebeck coefficient against doping and temperature", "of": {"carriers": "electrons"}, "method": {"name": "Boltzmann equation at a constant relaxation time, on r²SCAN's bands with spin–orbit coupling", "program": "The DFT code and BoltzTraP2 26.3.1", "known_error": "In our tests on six undoped semimetals at 300 K, it had the wrong sign in four, and missed the measured coefficients by 9 to 177 μV/K. In later tests with the DFT code on ScAs and WSi₂, whose bands overlap by over 1 eV, it had the right signs, and missed their small coefficients by up to 7 μV/K. Our only test on a doped crystal whose bands overlap by over 0.1 eV in r²SCAN was Cu₃SbSe₄, which is really a semiconductor, and there it missed measured coefficients by up to 340 μV/K."}, "notes": ["Each mass is that of one parabolic band with as many electrons and the same conductivity or Seebeck coefficient. Those are of the electrons alone, and count the undoped crystal's own among them. The Seebeck mass is null where no such band was found.", "The values without an axis are for grains of all orientations side by side.", "While one sign of carrier conducts, the coefficient depends on how the relaxation time changes with energy, and not on its length. The second set of values has scattering in proportion to the density of states, which in doped crystals missed measurements by more, nearly always falling short, and sometimes had the wrong sign. Among undoped semimetals it had the measured sign in CoSi, NbP, NbAs, TaAs and ScAs, but on r²SCAN's bands not in Fe₂VAl.", "Doping only moves the Fermi level in the static crystal's bands, which is crude at 10²¹ per cm³. Phonon drag and polarons are left out, and whether the crystal can be so doped or so heated isn't calculated."], "caution": "Some of these results are doubtful; see the notes after them.", "structure": {"cell": {"a": 8.792, "c": 5.79}, "sites": [["La", "6g", 0.3802, 0, 0.25], ["Ti", "2b", 0, 0, 0], ["P", "4d", "1/3", "2/3", 0], ["P", "6g", 0.7629, 0, 0.25]], "relaxed_in": "r²SCAN", "starting_structure": "a calculated one from the Open Quantum Materials Database"}, "values": {"net_doping_per_cm3": [1e+18, 1e+19, 1e+20, 1e+21], "seebeck_coefficient_microvolt_per_K": {"300 K": [12, 12, 13, 17], "600 K": [20, 20, 20, 23], "900 K": [25, 25, 25, 29]}, "seebeck_coefficient_with_scattering_by_density_of_states_microvolt_per_K": {"300 K": [0, 0, 0, 27], "600 K": [17, 18, 18, 36], "900 K": [26, 26, 27, 36]}, "seebeck_coefficient_by_axis_microvolt_per_K": {"a": {"300 K": [31, 31, 32, 50], "600 K": [52, 52, 54, 63], "900 K": [60, 60, 62, 70]}, "c": {"300 K": [8, 8, 8, 12], "600 K": [12, 12, 13, 17], "900 K": [17, 17, 17, 21]}}, "conductivity_over_relaxation_time_1e18_per_ohm_m_s": {"300 K": [230, 230, 220, 190], "600 K": [220, 220, 220, 190], "900 K": [220, 220, 220, 200]}, "conductivity_over_relaxation_time_by_axis_1e18_per_ohm_m_s": {"a": {"300 K": [63, 63, 61, 36], "600 K": [62, 62, 60, 42], "900 K": [63, 63, 61, 48]}, "c": {"300 K": [550, 550, 540, 480], "600 K": [540, 540, 540, 490], "900 K": [530, 530, 530, 490]}}, "undoped_seebeck_coefficient_microvolt_per_K": {"300 K": 12, "600 K": 20, "900 K": 25}, "undoped_seebeck_coefficient_with_scattering_by_density_of_states_microvolt_per_K": {"300 K": 0, "600 K": 17, "900 K": 26}, "undoped_seebeck_coefficient_by_axis_microvolt_per_K": {"a": {"300 K": 31, "600 K": 52, "900 K": 60}, "c": {"300 K": 8, "600 K": 12, "900 K": 17}}, "undoped_conductivity_over_relaxation_time_1e18_per_ohm_m_s": {"300 K": 230, "600 K": 220, "900 K": 220}, "undoped_conductivity_over_relaxation_time_by_axis_1e18_per_ohm_m_s": {"a": {"300 K": 63, "600 K": 62, "900 K": 63}, "c": {"300 K": 550, "600 K": 540, "900 K": 530}}, "undoped_carriers_of_each_sign_per_cm3": {"300 K": 1.8e+21, "600 K": 1.9e+21, "900 K": 2e+21}, "fermi_level_above_the_conduction_band_bottom_eV": {"300 K": [0.64, 0.64, 0.65, 0.73], "600 K": [0.64, 0.64, 0.65, 0.73], "900 K": [0.64, 0.64, 0.64, 0.72]}, "conductivity_mass_in_electron_masses": {"300 K": [0.32, 0.32, 0.33, 0.4], "600 K": [0.33, 0.33, 0.34, 0.41], "900 K": [0.35, 0.35, 0.36, 0.43]}, "seebeck_mass_in_electron_masses": {"300 K": [null, null, null, null], "600 K": [null, null, null, null], "900 K": [null, null, null, null]}, "overlap_of_these_bands_eV": 1.05}, "ground_state": {"method": "r²SCAN", "program": "dft", "energy_above_hull_meV_per_atom": 89, "magnetic_order": "none"}, "notes_on_the_results": {"notes": ["The undoped crystal's own electrons and holes change the coefficient by 10 μV/K or more up to 10²¹ per cm³ at 300 K, up to 10²¹ at 600 K and up to 10²¹ at 900 K, and the second set's often at heavier doping and lower temperature too. Those values, of which some even have their sign reversed, hang on the overlap, and on giving electrons and holes the same relaxation time. r²SCAN can close a real gap. HSE06 gives these bands no gap.", "The bands have an overlap of 1.05 eV, against an overlap of 1.10 eV without spin–orbit coupling. A narrow gap or an overlap can change much with the method, and these results with it. r²SCAN puts empty f bands too low and filled ones too high, so these results would be unreliable if the narrow f bands of La lay near a band edge, which this calculation doesn't tell.", "Within 0.3 eV of their bottom, the conduction bands have minima at a point near k = (0.5, 0, 0.47) (6 valleys) and at H (2 valleys, shared by 2 bands, 0.02 eV higher). Here k is in the reciprocal axes of the conventional cell. Valleys with a barrier of under 15 meV between them count as one.", "BoltzTraP2 interpolated the bands from 616 k-points that symmetry leaves distinct, and misses further points in and around the overlap by about 6 meV.", "If the real crystal has a gap, even HSE06 may leave it too narrow or closed, since the structure was relaxed without one, which can move the bonds that set it.", "The undoped values hang on the overlap, and the coefficient above all on the assumption that electrons and holes have the same relaxation time.", "No doping that was calculated gives the coefficient the carriers' own sign, so they have no power factor."]}, "run_times": {"this_property": ["r²SCAN+SOC single point with band energies, 6 runs (18 atoms, 175 k-points): from 32 s (bands at 20 k-points) to 1.9 min (bands at 127 k-points) on 16 vCPUs (AMD EPYC), summing to 8.5 min.", "BoltzTraP2, band interpolation and Boltzmann transport (18 atoms, 20 bands, 616 irreducible k-points): 17 s on 4 vCPUs (AMD EPYC).", "BoltzTraP2, band interpolation and search for valleys (18 atoms, 20 bands, 616 irreducible k-points): 12 s on 4 vCPUs (AMD EPYC).", "Together these used 2.3 vCPU-hours."]}}